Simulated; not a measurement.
{"formula": "CaSc3Fe", "space_group": "Pm-3m", "property": "Bader charges", "method": {"name": "r²SCAN, with Bader's analysis of the density", "program": "our DFT code", "known_error": "In our tests on over 100 crystals, our DFT code's and VASP's mean charges of an element differed by 0.01 e in the median, and by about 0.3 e at most, in perchlorates, where our DFT code's match a calculation with all the electrons."}, "notes": ["A Bader charge is not an oxidation state: in a salt it's usually smaller, and in an alloy it also counts how the atoms share the space.", "Our own script averages the atoms' charges, and gives any maximum of the density on a bond between two like atoms of a non-metal or metalloid to those atoms.", "Electrons between the atoms, as in an electride, count as an atom's unless the density has a maximum there.", "The remaining notes are on the crystal's structure and ground state.", "r²SCAN puts the magnetic metals Cr, Fe and Co too low in energy beside many of their compounds, so one that has been made can seem unstable, most of all where that element is among its competing phases.", "r²SCAN can give a metal moments that are too large, or that the real one lacks, and can choose the wrong order."], "structure": {"cell": {"a": 5.001}, "sites": [["Ca", "1a", 0, 0, 0], ["Sc", "3c", 0, 0.5, 0.5], ["Fe", "1b", 0.5, 0.5, 0.5]], "relaxed_in": "r²SCAN", "starting_structure": "a calculated one from the Alexandria database"}, "values": {"mean_charges_e": {"Ca": 1.13, "Sc": 0.92, "Fe": -3.89}, "mean_basin_volumes_Å3": {"Ca": 18.1, "Sc": 19.6, "Fe": 48.2}}, "ground_state": {"method": "r²SCAN", "program": "our DFT code", "energy_above_hull_meV_per_atom": 179, "magnetic_order": "ferrimagnetic"}, "run_times": {"this_property": ["Our DFT code, r²SCAN single point with Bader charges (5 atoms, 1,024 k-points, spin-polarised): 83 s on 4 vCPUs (Intel Xeon)."]}}